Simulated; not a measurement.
{"formula": "Ca2MnO4", "space_group": "Pbam", "property": "relaxed structure and formation energy", "method": {"name": "r²SCAN+U (U = 1.7 eV on Mn)", "program": "dft", "known_error": "On oxides and halides with a U in our tests, it missed measured formation enthalpies by 0.03 eV per atom and volumes by 1% on average. Its competing phases and elements may have used any of our builds. Put on one zero, their energies agreed within 0.13 meV per atom in nine of ten, but about one magnetic run in fifty ended in another state."}, "notes": ["A learned potential took the relaxation's first steps, and DFT finished it. No distortion of lower symmetry was looked for, except any that an order of spins or orbitals brings, so the crystal may be unstable against one.", "The hull is built from a list of measured and predicted phases of these elements, in the same method. Most of those were relaxed by a learned potential and then loosely by DFT, which in a few left the potential's cell as it was.", "The energies of the metals with a U, and of O₂, F₂ and Cl₂, each have a shift that is fitted to measured formation enthalpies.", "A label such as O1 counts that element's sites, in the structure's order.", "The formation energy is relative to fcc Ca, Mn's fitted energy and O₂'s fitted energy.", "In our tests on oxides, the gap in r²SCAN with a U missed measured ones by 0.5 eV on average, and was about as often too wide as too narrow.", "r²SCAN+U can choose the wrong magnetic order, or give one to a crystal that really has none."], "structure": {"cell": {"a": 5.672, "b": 9.327, "c": 3.109}, "sites": [["Ca", "4g", 0.0799, 0.3177, 0], ["Mn", "2b", 0, 0, 0.5], ["O", "4g", 0.2098, 0.0489, 0], ["O", "4h", 0.1254, 0.8141, 0.5]], "relaxed_in": "r²SCAN+U (U = 1.7 eV on Mn)", "before_relaxation": {"source": "a calculated one from the Open Quantum Materials Database", "space_group": "Pbam", "cell": {"a": 5.658, "b": 9.29, "c": 3.129}, "sites": [["Ca", "4g", 0.0788, 0.3179, 0], ["Mn", "2b", 0, 0, 0.5], ["O", "4g", 0.2123, 0.0498, 0], ["O", "4h", 0.1285, 0.812, 0.5]]}}, "values": {"formation_energy_eV_per_atom": -2.737, "energy_above_hull_meV_per_atom": 46, "band_gap_eV": 1.75, "gap_is_direct": false, "least_direct_gap_eV": 2.14, "density_g_per_cm3": 4.02, "volume_Å3_per_atom": 11.75, "magnetic_order": "antiferromagnetic", "kind_of_order_is_decided_in_this_method": true, "net_moment_μB_per_formula_unit": 0.0, "dimensions_of_bonding": 3, "is_polar": false, "nearest_neighbours_Å": {"Mn–O": 1.87, "Ca–O": 2.28}, "neighbours": {"Ca": "7 O at 2.28 to 2.61 Å", "Mn": "6 O (2 at 1.87 and 4 at 2.01 Å) [MnO₆ octahedron, angles 79 to 101°]", "O1": "2 Mn at 2.01 Å (101° apart) and 3 Ca (1 at 2.44, 1 at 2.46 and 1 at 2.61 Å)", "O2": "1 Mn at 1.87 Å and 4 Ca (2 at 2.28 and 2 at 2.30 Å)"}, "shortest_distances_of_other_pairs_Å": {"Ca–Ca": 3.1, "Mn–Mn": 3.11, "Ca–Mn": 3.31}, "lowest_mixture_of_other_formulas": [{"formula": "Ca3Mn2O7", "space_group": "Cmc2_1", "share_of_atoms": 0.857, "formation_energy_eV_per_atom": -2.683, "structure_is_from": "the Materials Project"}, {"formula": "CaO", "space_group": "Fm-3m", "share_of_atoms": 0.143, "formation_energy_eV_per_atom": -3.293, "structure_is_from": "the Materials Project"}], "energy_above_that_mixture_meV_per_atom": 33}, "measured": ["Measured on Ca2MnO4 (K2NiF4 type, I4/mmm): density 4.067 g/cm³ (powder, 298 K, from measured lattice constants, X-ray density)."], "notes_on_the_results": {"notes": ["Through its 7 O, Ca shares faces with 2 Ca, edges with 3 Ca and 4 Mn, and corners with 6 Ca and 2 Mn. Through its 6 O, Mn shares edges with 8 Ca and 2 Mn, and corners with 4 Ca.", "The crystal lies 46 meV per atom above another structure of this formula, one from the Materials Project in space group I4_1/acd. That structure has a formation energy of −2.784 eV per atom and 11.6 Å³ per atom, and is listed with 28 atoms in its primitive cell. On its own mesh of k-points, that structure's gap is 1.6 eV in r²SCAN+U (a full calculation may find another magnetic order, and a gap that differs by about 1 eV). The Materials Project or the COD lists a sample in that space group.", "Occupations of the d shells' natural orbitals, out of 1 for each spin, with U = 1.7 eV on Mn: Mn, majority 1.00 × 2, 0.99, 0.52 × 2 and minority 0.32, 0.28, 0.13 × 2, 0.07.", "The band gap is indirect, from Γ to a point near k = (0.5, 0, 0.31). The least direct gap lies at a point near k = (0.5, 0.47, 0.27). Here k is in the reciprocal axes of the conventional cell."]}, "run_times": {"relaxation_and_ground_state": ["The learned potential PET-OMat, first guess at the structure, which DFT may not use (14 atoms): 9 s on 4 vCPUs (Intel Xeon).", "r²SCAN+U single point, 13 runs: from 11 s (14 atoms, 60 k-points, light settings) to 34 s (14 atoms, 216 k-points, spin-polarised) on 4 vCPUs (AMD EPYC), summing to 4.8 min.", "r²SCAN+U single point, 4 runs (spin-polarised): from 10 s to 15 s (both of those: 56 atoms, 16 k-points, light settings) on 16 vCPUs (AMD EPYC), summing to 51 s.", "r²SCAN+U relaxation (14 atoms, 60 k-points, spin-polarised, 5 steps): 12 s on 16 vCPUs (Intel Xeon).", "r²SCAN+U single point with band energies, 3 runs (14 atoms, 216 k-points, spin-polarised): from 15 s (bands at 24 k-points) to 30 s (bands at 127 k-points) on 16 vCPUs, summing to 61 s.", "Together these used 53 vCPU-minutes."]}}